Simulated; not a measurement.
{"title": "On amorphous HfF₄, one Hf atom takes 2 CO", "sort": "ligand addition", "process": "A model of a step in thermal atomic layer etching. Materials and reagents are varied systematically, so this pair needn't be a known or workable etch.", "surface": "amorphous HfF₄. The reacting atom is one of the top Hf atoms, chosen for its low coordination. It starts with 6 F as neighbours, of which 2 F are terminal.", "notation": "Each energy is that of its equation's right side less the left, so it's negative where energy is released. What isn't in square brackets is a gas.", "series": [{"series": "On fluorides and fluorinated surfaces, a metal atom takes 2 CO", "what_changes": "the surface", "here": "amorphous HfF₄"}, {"series": "On surfaces of HfF₄, a metal atom takes 2 CO", "what_changes": "the face or the site", "here": "amorphous HfF₄"}, {"series": "On amorphous HfF₄, one Hf atom takes 2 of a neutral base", "what_changes": "the ligand", "here": "CO"}, {"series": "On amorphous HfF₄, one Hf atom takes one CO after another", "what_changes": "their number", "here": 2}], "method": {"slab": "The slab is the lowest of 16 melts that were quenched within about 25 ps by the learned potential PET-MAD with D3(BJ). Both its sides were relaxed in r²SCAN+rVV10 before its lowest atoms were held. For this record DFT relaxed all but the 41 held atoms of the slab's 105 (Hf₂₁F₈₄), in a periodic cell of 11.80 by 11.80 Å at 90° (1.39 nm²) that is 30 Å high.", "dft": "Plane-wave PAW DFT in our DFT code, with a cutoff of 570 eV (around which the plane waves fade out), the Γ point alone, Gaussian smearing of 0.02 eV and a dipole correction. Each gas is one molecule in a box, at the same cutoff. Structures were converged on r²SCAN+rVV10's own forces, to 0.03 eV/Å unless a doubt says otherwise, by our optimiser, in which a learned potential only chooses the next point. Each energy is then a single point with a search for lower electronic states, magnetic ones included. The values in HSE06-D3(BJ), rev-vdW-DF2, RPBE and ωB97M-V are such single points on r²SCAN+rVV10's structures, and not those methods' own minima or saddles. RPBE has no dispersion term, so can put a state that dispersion binds, as it does a large adsorbed molecule, far too high.", "search": "Each changed surface was searched with the potential PET-MAD-S 1.6, learned from r²SCAN without spin, with D3(BJ) added, in 144 to 480 relaxations from random starts, short hot dynamics, ligands placed anew and hops of anions. Only forms in which every ligand is whole and bonded to the reacting atom, and no other metal atom has moved by over 1.6 Å, were counted. Those counts include a deeper search, from new starts and with more moves of anions, for the surface with 2 CO on its Hf atom and the surface without its Hf atom and 4 F. Molecules' shapes and spins were searched with the learned potential OrbMol-v2. DFT relaxed the lowest one or few of each, and its own lowest is given. A lower form may exist."}, "known_errors": ["This sort of step hasn't been checked against measurements on surfaces.", "A search with twice the effort and another seed led DFT to a form of one of the changed surfaces over 0.1 eV lower in 11 of 46 repeated cases (by up to 1.33 eV). Those repeats were made without any deeper search. On halides, slabs with 1.5 to 2.1 times the atoms changed 12 cases' energies by 0.076 eV on average (2.1% of their mean size), and by at most 0.22. VASP, on the same structures and where it found the same total moments, changed 26 cases' energies by 0.035 eV on average (1.3% of their mean size), and by at most 0.18. A finer k-mesh changed 24 cases' energies by 0.007 eV on average (0.2% of their mean size), and by at most 0.08.", "With two or more ligands on the atom, one search alone can miss a far lower form. ", "Molecules and crystals passed our check of the changes between like cases, against measured or tabulated enthalpies, which include the vibrations that these energies lack. r²SCAN+rVV10's mean errors, with their shares of the enthalpies' mean size, were 0.17 eV (5%) for 19 sublimations of halides, 0.10 eV (9%) for 13 gaseous dimers and adducts, 0.31 eV (33%) for 9 gas reactions that each exchange two to four F for Cl (half of it from InF₃ alone) and 0.33 eV (35%) for 4 reactions that form gaseous acetylacetonates. In the first two groups its values mostly lie above the enthalpies. On r²SCAN+rVV10's structures the four shares were 4, 8, 50 and 52% in HSE06-D3(BJ); 11, 10, 39 and 46% in rev-vdW-DF2; 43, 42, 41 and 53% in RPBE; 4, 5, 35 and 24% in ωB97M-V.", "Energies are electronic ones, extrapolated to no smearing, with no zero-point, thermal or entropy terms and no spin–orbit coupling. They hold for this slab and coverage, and the slab's size wasn't varied for this case.", "These are differences between minima. No barrier was calculated, nor any decomposition of the ligands, and each gas is the one written molecule, though some would condense or form larger ones."], "doubts": ["An amorphous surface has many unlike sites, and this is one site of one small model."], "values": [{"quantity": "energy to take up the last ligand", "definition": "[the surface with 1 CO on its Hf atom] + CO → [the surface with 2 CO on its Hf atom]", "eV": {"r²SCAN+rVV10": -0.14, "HSE06-D3(BJ)": 0.02, "rev-vdW-DF2": 0.01, "RPBE": 0.61, "ωB97M-V": -0.05}, "agreement": "The 4 methods with dispersion lie on both sides of zero, and span 0.16 eV, or 114% of r²SCAN+rVV10's value. RPBE, without dispersion, has the opposite sign to r²SCAN+rVV10."}, {"quantity": "energy for the atom to leave with its ligands", "definition": "[the surface with 2 CO on its Hf atom] → [the surface without its Hf atom and 4 F] + HfF₄(CO)₂", "eV": {"r²SCAN+rVV10": 3.04, "HSE06-D3(BJ)": 2.63, "rev-vdW-DF2": 2.14, "RPBE": -0.06, "ωB97M-V": 3.02}, "agreement": "The 4 methods with dispersion agree on the sign, and span 0.90 eV, or 30% of r²SCAN+rVV10's value. RPBE, without dispersion, has the opposite sign to r²SCAN+rVV10."}, {"quantity": "energy for the atom to leave as its plain halide", "definition": "[the starting surface] → [the surface without its Hf atom and 4 F] + HfF₄", "eV": {"r²SCAN+rVV10": 3.0, "HSE06-D3(BJ)": 2.72, "rev-vdW-DF2": 2.23, "ωB97M-V": 3.05}}, {"quantity": "energy of the whole removal from this site", "definition": "[the starting surface] + 2 CO → [the surface without its Hf atom and 4 F] + HfF₄(CO)₂", "eV": {"r²SCAN+rVV10": 2.34, "HSE06-D3(BJ)": 2.18, "rev-vdW-DF2": 1.73, "ωB97M-V": 2.49}}], "notes": ["In the search for the surface with 2 CO on its Hf atom, the learned potential met a form 0.34 eV below its own lowest, in which a ligand was no longer bonded to the reacting atom, and which DFT didn't calculate. That form was passed over, so the state may be metastable."], "states": {"about": "All of these are r²SCAN+rVV10's, unless a key names another method. An atom's number is its place in the cell, and a bonded neighbour is any atom within about 1.3 times the sum of the covalent radii. A slab's gap and edges are those of the whole thin slab at its k-points, surface states and underside included, so they aren't the material's own. Where a molecule has no bound empty level, its LUMO is a state of its box. The dipole is the whole cell's, and is positive where its positive end is on top. Numbers differ from state to state. Positions are those of the reacting atom, its ligands and their bonded neighbours, or of the atoms around a vacancy, with the vacuum along +z.", "each": [{"state": "the starting surface", "formula": "Hf₂₁F₈₄", "bonded_neighbours_Å": {"Hf101": "F58 1.88, F29 1.88, F81 2.06, F43 2.08, F40 2.08, F64 2.14"}, "bonds_that_tie_it_to_the_surface_Å": {"Hf101": [2.06, 2.08, 2.08, 2.14]}, "bader_charges_e": {"Hf101": 2.89}, "gap_eV": {"r²SCAN+rVV10": 6.51, "HSE06-D3(BJ)": 8.09}, "band_edges_from_the_vacuum_eV": {"r²SCAN+rVV10": {"highest_filled": -10.42, "lowest_empty": -3.9}, "HSE06-D3(BJ)": {"highest_filled": -11.54, "lowest_empty": -3.45}}, "dipole_e_Å": 0.31, "positions_Å": "F29 11.54 6.23 16.30; F40 10.16 8.56 15.70; F43 10.86 7.35 13.63; F58 8.60 5.91 16.45; F64 8.46 6.97 13.86; F81 10.44 4.86 14.20; Hf101 9.96 6.53 15.32"}, {"state": "the surface with 1 CO on its Hf atom", "formula": "Hf₂₁COF₈₄", "other_starts_relaxed_by_dft_lie_higher_by_eV": [0.17, 0.18, 0.3], "bonded_neighbours_Å": {"Hf101": "F29 1.89, F58 1.91, F43 2.06, F81 2.10, F64 2.10, F40 2.20, C106 2.49"}, "bonds_that_tie_it_to_the_surface_Å": {"Hf101": [2.06, 2.1, 2.1, 2.2]}, "ligands'_bonds_to_metal_atoms_Å": ["CO: C106–Hf101 2.49"], "rise_from_its_starting_place_Å": -0.08, "bader_charges_e": {"Hf101": 2.87, "C106": 1.19, "sum over the ligands": 0.07}, "gap_eV": {"r²SCAN+rVV10": 6.31, "HSE06-D3(BJ)": 7.95}, "dipole_e_Å": 0.57}, {"state": "the surface with 2 CO on its Hf atom", "formula": "Hf₂₁C₂O₂F₈₄", "other_starts_relaxed_by_dft_lie_higher_by_eV": [0.19, 0.2, 0.28], "bonded_neighbours_Å": {"Hf101": "F58 1.91, F29 1.92, F81 2.11, F43 2.11, F64 2.12, F40 2.21, C106 2.51, C108 2.67"}, "bonds_that_tie_it_to_the_surface_Å": {"Hf101": [2.11, 2.11, 2.12, 2.21]}, "ligands'_bonds_to_metal_atoms_Å": ["CO: C106–Hf101 2.51", "CO: C108–Hf101 2.67"], "rise_from_its_starting_place_Å": -0.06, "bader_charges_e": {"Hf101": 2.87, "C106": 1.19, "C108": 1.19, "sum over the ligands": 0.1}, "gap_eV": {"r²SCAN+rVV10": 6.42, "HSE06-D3(BJ)": 7.87}, "band_edges_from_the_vacuum_eV": {"r²SCAN+rVV10": {"highest_filled": -10.0, "lowest_empty": -3.59}, "HSE06-D3(BJ)": {"highest_filled": -11.0, "lowest_empty": -3.13}}, "positions_Å": "F29 10.01 5.93 17.11; F40 10.18 8.47 15.65; F43 10.92 7.15 13.71; F58 8.40 4.99 15.12; F64 8.50 7.24 13.79; F81 10.75 4.78 14.27; Hf101 9.74 6.34 15.26; C106 7.80 7.09 16.67; O107 7.04 7.09 17.49; C108 12.23 6.40 16.19; O109 13.07 6.45 16.93"}, {"state": "CO", "formula": "CO", "bader_charges_e": {"C1": 1.21}}, {"state": "the surface without its Hf atom and 4 F", "formula": "Hf₂₀F₈₀", "other_starts_relaxed_by_dft_lie_higher_by_eV": [0.06, 0.06, 0.12, 0.28], "bonded_neighbours_Å": {"F39": "Hf86 2.06, Hf93 2.19", "F60": "Hf91 1.89", "Hf86": "F40 1.87, F39 2.06, F75 2.07, F38 2.09, F29 2.10, F41 2.11, F4 2.19", "Hf85": "F17 2.03, F23 2.03, F69 2.04, F49 2.05, F10 2.07, F77 2.08, F63 2.14", "Hf91": "F60 1.89, F30 1.95, F72 2.06, F28 2.10, F66 2.12, F59 2.15, F26 2.18", "F54": "Hf88 1.89", "F77": "Hf85 2.08, Hf99 2.17", "Hf88": "F34 1.89, F54 1.89, F79 2.11, F19 2.13, F64 2.19, F72 2.19, F8 2.30"}, "gap_eV": {"r²SCAN+rVV10": 6.17, "HSE06-D3(BJ)": 7.77}, "dipole_e_Å": 0.2, "positions_Å": "F39 10.83 -3.71 14.05; F54 17.35 -6.09 15.37; F60 8.37 -4.95 13.74; F77 12.93 -8.37 13.70; Hf85 11.38 -7.84 12.42; Hf86 11.46 -1.85 14.67; Hf88 15.67 -5.58 14.66; Hf91 7.07 -4.49 12.45"}, {"state": "HfF₄(CO)₂", "formula": "HfC₂O₂F₄", "bonded_neighbours_Å": {"Hf1": "F2 1.90, F4 1.90, F5 1.92, F3 1.92, C6 2.67, C8 2.67"}, "bader_charges_e": {"Hf1": 2.78, "F2": -0.7, "F3": -0.72, "F4": -0.7, "F5": -0.72, "C6": 1.2, "C8": 1.2}, "homo_lumo_gap_eV": {"r²SCAN+rVV10": 6.53, "HSE06-D3(BJ)": 8.08}, "positions_Å": "Hf1 7.57 9.57 7.55; F2 6.60 8.20 6.67; F3 6.70 9.89 9.23; F4 7.13 11.03 6.41; F5 9.43 9.20 7.29; C6 8.85 11.66 8.61; O7 9.36 12.57 9.01; C8 8.05 7.39 9.00; O9 8.21 6.44 9.57"}, {"state": "HfF₄", "formula": "HfF₄", "bonded_neighbours_Å": {"Hf1": "F5 1.89, F2 1.89, F4 1.89, F3 1.89"}, "bader_charges_e": {"Hf1": 2.78, "F5": -0.69}}]}, "run_times": ["r²SCAN+rVV10 relaxation in our DFT code, with the learned potential PET-MAD choosing the steps, 19 runs (100 to 109 atoms): 50 to 298 s each on 16 vCPUs (AMD EPYC, Intel Xeon).", "r²SCAN+rVV10 single point in our DFT code, with a search for lower electronic states, 19 runs (100 to 109 atoms): 89 to 973 s each on 16 vCPUs (AMD EPYC, AMD EPYC 9755, Intel Xeon).", "search for low forms with the learned potential PET-MAD and D3(BJ), 7 runs (100 to 109 atoms): 1,442 to 3,853 s each on 16 vCPUs (AMD EPYC, Intel Xeon).", "search for low forms with the learned potential PET-MAD and D3(BJ) (105 atoms): 1,984 s on 32 vCPUs (AMD EPYC).", "rev-vdW-DF2 single point in our DFT code, with a search for lower electronic states, 5 runs (100 to 109 atoms): 50 to 147 s each on 16 vCPUs (AMD EPYC, AMD EPYC 9755, Intel Xeon 6975P-C).", "RPBE single point in our DFT code, with a search for lower electronic states, 5 runs (100 to 109 atoms): 32 to 113 s each on 16 vCPUs (AMD EPYC, Intel Xeon).", "HSE06-D3(BJ) single point in our DFT code, with a search for lower electronic states (105 atoms): 20 s on one H200.", "ωB97M-V single point in our DFT code, with a search for lower electronic states (105 atoms): 47 s on one H200.", "HSE06-D3(BJ) single point in our DFT code, with a search for lower electronic states, 2 runs (107 to 109 atoms): 20 s each on one H100.", "ωB97M-V single point in our DFT code, with a search for lower electronic states, 2 runs (107 to 109 atoms): 52 to 53 s each on one H100.", "search for a molecule's low forms with the learned potential OrbMol-v2, 3 runs (3 to 9 atoms): 7 to 19 s each on 8 vCPUs (AMD EPYC, Intel Xeon).", "r²SCAN+rVV10 relaxation of a molecule in our DFT code, with the learned potential OrbMol-v2 choosing the steps, 3 runs (2 to 9 atoms): 11 to 53 s each on 16 vCPUs (AMD EPYC).", "r²SCAN+rVV10 single point of a molecule in our DFT code, with a search for lower electronic states, 3 runs (2 to 9 atoms): 36 to 91 s each on 8 vCPUs (AMD EPYC).", "rev-vdW-DF2 single point of a molecule in our DFT code, with a search for lower electronic states, 3 runs (2 to 9 atoms): 18 to 54 s each on 8 vCPUs (AMD EPYC).", "RPBE single point of a molecule in our DFT code, with a search for lower electronic states, 3 runs (2 to 9 atoms): 11 to 35 s each on 8 vCPUs (AMD EPYC).", "HSE06-D3(BJ) single point of a molecule in our DFT code, with a search for lower electronic states (2 atoms): 18 s on 8 vCPUs (AMD EPYC).", "ωB97M-V single point of a molecule in our DFT code, with a search for lower electronic states (2 atoms): 92 s on 8 vCPUs (AMD EPYC).", "HSE06-D3(BJ) single point in our DFT code, with a search for lower electronic states, 2 runs (100 atoms): 699 to 877 s each on 16 vCPUs (Intel Xeon).", "ωB97M-V single point in our DFT code, with a search for lower electronic states, 2 runs (100 atoms): 3,264 to 3,282 s each on 16 vCPUs (Intel Xeon).", "HSE06-D3(BJ) single point of a molecule in our DFT code, with a search for lower electronic states, 2 runs (5 to 9 atoms): 11 to 17 s each on one H200.", "ωB97M-V single point of a molecule in our DFT code, with a search for lower electronic states (9 atoms): 26 s on one H200.", "ωB97M-V single point of a molecule in our DFT code, with a search for lower electronic states (5 atoms): 17 s on one H100."]}